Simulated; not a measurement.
{"series": "Scattering at the faces of Rh (fcc), with about 8 O atoms on each nm², laid at random and annealed", "what_changes": "the face", "about": "These values are gathered from the members' own records, and the series may have further members that aren't given here. A pair of members is compared in the methods that have both. The methods disagree on it if two put it in opposite orders, each by more than any stated margin, and it's otherwise too close to tell if one is within that margin. Signs are counted likewise. A percentage is null where the mean size is within the margin. Agreement between methods doesn't show that they're right.", "quantities": [{"quantity": "drift_lost", "methods_and_checks": ["Plane-wave PAW DFT in the DFT code gave the probabilities with which the face reflects each Bloch state at the Fermi level of a half-infinite crystal into each other one. Boltzmann's equation then gave what that costs a current along the face, with the crystal's own band velocities and one mean free path for all states. Nothing is fitted. Structures were relaxed in r²SCAN (with rVV10 under a sheet), in cells about 1 nm wide, but for steps and ordered layers. A learned potential first relaxed any defects and roughness, and annealed or melted any cover that was laid at random, which may have ordered. All methods share those structures. Faces and their endings were chosen by their geometry, and not by their energies. drift_lost is 0 for a face that keeps every electron's velocity along it, and 1 for a diffuse one, and it passes 1 where electrons are turned back. One minus it is the specularity that gives a thick film the same resistivity under Fuchs' boundary condition on this crystal's own Fermi surface. That isn't the one that the free-electron formula would fit, nor the share that keeps its wavevector. The added resistivity times the thickness is for one such face on a film that is much thicker than the mean free path, and doesn't depend on that path. Both are means over the current's directions in the face, unless one is named. A point defect's cross-section is the rise in drift_lost over the flat bare face's, times the area for each defect. The atoms are frozen. Left out are roughness on scales beyond the cell, any conduction by surface states or by a covering layer itself, collisions while an electron lingers at the face, and a thin film's own quantised bands. This method missed its lab check. The main method differed from 14 measured rises in resistivity of thin single-crystal films, of 6 elemental metals, by a factor of 1.8 on average (all too low), with a guessed roughness or cover and the other face diffuse. In the one magnet it was over fourfold too low. It differed from 12 measured effects of covering or roughening a face by a factor of 2.0 on average, and on differences between one metal's covers did hardly better than predicting none. Nearly all of those measurements are from one laboratory. No compound has a firm check. Earlier calculations of scattering at faces missed too. For adsorbates in eight small cells, a cutoff of 570 eV, a thicker slab and a denser self-consistent mesh each moved drift_lost by at most 1.5%, four times the summed k-points by at most 3% (but one bare face's by 7%), and a deeper and finer relaxation by at most 6%. Cells 1.5 times as wide moved it by at most 3% for four rough faces and by +13% for an oxidised one, and raised four lone adsorbates' cross-sections by 0 to 23%. A smearing of 0.2 eV can itself change a face's reflections. Quantum wave packets, in tight-binding models fitted to DFT, were run on wide unrelaxed films 4 to 10 nm thick, with a lifetime of 15 fs. Their rise over the bulk's resistivity was the following multiple of this model's for the same finite film: 1.07 to 1.4 for rough Cu(111) and Cu(100), 1.4 to 1.6 for rough Rh(111), 1.6 to 2.4 for rough Mo(100), 0.8 to 0.9 for flat Cu(111), 1.2 to 1.3 for flat Rh(111), and 1.6 to 1.9 for flat Mo(100). On flat Cu(100) they gave a rise of 2 to 4%, where this model gives under 0.5%."], "members": [{"member": "Rh(111)", "r²SCAN": 0.905, "PBEsol": 0.917, "LAK": 0.91}, {"member": "Rh(100)", "r²SCAN": 0.947, "PBEsol": 0.941, "LAK": 0.95}, {"member": "Rh(110)", "note": "Its two samples' drift_lost differs by 0.08.", "r²SCAN": 0.893, "PBEsol": 0.882, "LAK": 0.905}], "agreement": {"margin": 0.02, "all methods": {"on_each_member's_sign": {"agree": 3, "disagree": 0}, "on_each_pair's_order": {"agree": 2, "disagree": 0, "too_close_to_tell": 1}}, "PBEsol against r²SCAN": {"on_each_member's_sign": {"agree": 3, "disagree": 0}, "on_each_pair's_order": {"agree": 2, "disagree": 0, "too_close_to_tell": 1}, "mean_difference": -0.00167, "mean_absolute_difference_as_percent_of_the_mean_size": 1.1, "mean_absolute_difference_in_changes_between_members_as_percent_of_their_mean_size": 42.6}, "LAK against r²SCAN": {"on_each_member's_sign": {"agree": 3, "disagree": 0}, "on_each_pair's_order": {"agree": 2, "disagree": 0, "too_close_to_tell": 1}, "mean_difference": 0.00667, "mean_absolute_difference_as_percent_of_the_mean_size": 0.7, "mean_absolute_difference_in_changes_between_members_as_percent_of_their_mean_size": 16.7}}}, {"quantity": "one face's added resistivity times the film's thickness, in µΩ cm nm", "methods_and_checks": ["Plane-wave PAW DFT in the DFT code gave the probabilities with which the face reflects each Bloch state at the Fermi level of a half-infinite crystal into each other one. Boltzmann's equation then gave what that costs a current along the face, with the crystal's own band velocities and one mean free path for all states. Nothing is fitted. Structures were relaxed in r²SCAN (with rVV10 under a sheet), in cells about 1 nm wide, but for steps and ordered layers. A learned potential first relaxed any defects and roughness, and annealed or melted any cover that was laid at random, which may have ordered. All methods share those structures. Faces and their endings were chosen by their geometry, and not by their energies. drift_lost is 0 for a face that keeps every electron's velocity along it, and 1 for a diffuse one, and it passes 1 where electrons are turned back. One minus it is the specularity that gives a thick film the same resistivity under Fuchs' boundary condition on this crystal's own Fermi surface. That isn't the one that the free-electron formula would fit, nor the share that keeps its wavevector. The added resistivity times the thickness is for one such face on a film that is much thicker than the mean free path, and doesn't depend on that path. Both are means over the current's directions in the face, unless one is named. A point defect's cross-section is the rise in drift_lost over the flat bare face's, times the area for each defect. The atoms are frozen. Left out are roughness on scales beyond the cell, any conduction by surface states or by a covering layer itself, collisions while an electron lingers at the face, and a thin film's own quantised bands. This method missed its lab check. The main method differed from 14 measured rises in resistivity of thin single-crystal films, of 6 elemental metals, by a factor of 1.8 on average (all too low), with a guessed roughness or cover and the other face diffuse. In the one magnet it was over fourfold too low. It differed from 12 measured effects of covering or roughening a face by a factor of 2.0 on average, and on differences between one metal's covers did hardly better than predicting none. Nearly all of those measurements are from one laboratory. No compound has a firm check. Earlier calculations of scattering at faces missed too. For adsorbates in eight small cells, a cutoff of 570 eV, a thicker slab and a denser self-consistent mesh each moved drift_lost by at most 1.5%, four times the summed k-points by at most 3% (but one bare face's by 7%), and a deeper and finer relaxation by at most 6%. Cells 1.5 times as wide moved it by at most 3% for four rough faces and by +13% for an oxidised one, and raised four lone adsorbates' cross-sections by 0 to 23%. A smearing of 0.2 eV can itself change a face's reflections. Quantum wave packets, in tight-binding models fitted to DFT, were run on wide unrelaxed films 4 to 10 nm thick, with a lifetime of 15 fs. Their rise over the bulk's resistivity was the following multiple of this model's for the same finite film: 1.07 to 1.4 for rough Cu(111) and Cu(100), 1.4 to 1.6 for rough Rh(111), 1.6 to 2.4 for rough Mo(100), 0.8 to 0.9 for flat Cu(111), 1.2 to 1.3 for flat Rh(111), and 1.6 to 1.9 for flat Mo(100). On flat Cu(100) they gave a rise of 2 to 4%, where this model gives under 0.5%."], "members": [{"member": "Rh(111)", "r²SCAN": 4.69, "PBEsol": 4.79, "LAK": 4.71}, {"member": "Rh(100)", "r²SCAN": 6.3, "PBEsol": 6.31, "LAK": 6.27}, {"member": "Rh(110)", "note": "Its two samples' drift_lost differs by 0.08.", "r²SCAN": 5.33, "PBEsol": 5.29, "LAK": 5.38}], "agreement": {"margin": 0.3, "all methods": {"on_each_member's_sign": {"agree": 3, "disagree": 0}, "on_each_pair's_order": {"agree": 3, "disagree": 0}}, "PBEsol against r²SCAN": {"on_each_member's_sign": {"agree": 3, "disagree": 0}, "on_each_pair's_order": {"agree": 3, "disagree": 0}, "mean_difference": 0.0233, "mean_absolute_difference_as_percent_of_the_mean_size": 0.9, "mean_absolute_difference_in_changes_between_members_as_percent_of_their_mean_size": 8.7}, "LAK against r²SCAN": {"on_each_member's_sign": {"agree": 3, "disagree": 0}, "on_each_pair's_order": {"agree": 3, "disagree": 0}, "mean_difference": 0.0133, "mean_absolute_difference_as_percent_of_the_mean_size": 0.6, "mean_absolute_difference_in_changes_between_members_as_percent_of_their_mean_size": 5.0}}}]}